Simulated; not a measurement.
{"formula": "Ti3GeC2", "space_group": "P6_3/mmc", "property": "relaxed structure and formation energy", "method": {"name": "r²SCAN", "program": "dft", "known_error": "On alloys and other crystals with few anions or none in our tests, it missed measured formation enthalpies by 0.05 eV per atom and volumes by 1.5% on average. Its competing phases and elements may have used any of our builds. Put on one zero, their energies agreed within 0.13 meV per atom in nine of ten, but about one magnetic run in fifty ended in another state."}, "notes": ["A learned potential took the relaxation's first steps, and DFT finished it. No distortion of lower symmetry was looked for, except any that an order of spins or orbitals brings, so the crystal may be unstable against one.", "The hull is built from a list of measured and predicted phases of these elements, in the same method. Most of those were relaxed by a learned potential and then loosely by DFT, which in a few left the potential's cell as it was.", "In our tests the cohesive energies of 22 transition metals missed by 0.4 eV per atom on average, and a compound carries its elements' errors in proportion.", "The states at the Fermi level are averaged over about 0.1 eV.", "A label such as Ti1 counts that element's sites, in the structure's order.", "The formation energy is relative to ω-Ti (lower in r²SCAN than its usual form), diamond Ge and graphite.", "Our list of phases has no other structure of this formula, so none was compared."], "values": {"formation_energy_eV_per_atom": -0.952, "energy_above_hull_meV_per_atom": 0, "cohesive_energy_eV_per_atom": 6.48, "band_gap_eV": 0.0, "states_at_fermi_level_per_eV_per_atom": 0.33, "unenhanced_sommerfeld_coefficient_mJ_per_K2_per_mol_of_atoms": 0.77, "density_g_per_cm3": 5.42, "volume_Å3_per_atom": 12.27, "magnetic_order": "none", "dimensions_of_bonding": 3, "is_polar": false, "nearest_neighbours_Å": {"Ti–C": 2.09, "Ti–Ge": 2.75}, "neighbours": {"Ti1": "6 C at 2.20 Å and 12 Ti (6 at 2.96 and 6 at 3.09 Å) [TiC₆ octahedron]", "Ti2": "3 C at 2.09 Å, 3 Ge at 2.75 Å and 9 Ti (3 at 2.96 and 6 at 3.09 Å)", "Ge": "6 Ti at 2.75 Å and 6 Ge at 3.09 Å [anticuboctahedron]", "C": "6 Ti (3 at 2.09 and 3 at 2.20 Å) [CTi₆ octahedron, angles 87 to 96°]"}, "lowest_mixture_of_other_formulas": [{"formula": "Ti5Ge2C3", "space_group": "R-3m", "share_of_atoms": 0.556, "formation_energy_eV_per_atom": -0.928, "structure_is_from": "our own calculations"}, {"formula": "Ti4GeC3", "space_group": "P6_3/mmc", "share_of_atoms": 0.444, "formation_energy_eV_per_atom": -0.961, "structure_is_from": "OQMD"}], "energy_above_that_mixture_meV_per_atom": -9}, "measured": ["The measured bulk modulus is 197 GPa, at room temperature, by x-ray diffraction under pressure (Ganguly, thesis, 2006).", "The measured isotropic shear modulus is 142 GPa, at room temperature, by pulse-echo ultrasound, on a polycrystal (Ganguly, thesis, 2006).", "The measured isotropic Young's modulus is 340 GPa, at room temperature, by pulse-echo ultrasound, on a polycrystal (Ganguly, thesis, 2006).", "The measured isotropic Poisson's ratio is 0.19, at room temperature, by pulse-echo ultrasound, on a polycrystal (Ganguly, thesis, 2006).", "The measured hardness is 2.2 ± 0.5 GPa, a Vickers hardness, under 10 N, by indentation, on a polycrystal (Ganguly, thesis, 2006).", "The measured longitudinal speed of sound is 8.23 km/s, at room temperature, by ultrasonic pulse echo, on a polycrystal (Ganguly, thesis, 2006).", "The measured transverse speed of sound is 5.06 km/s, at room temperature, by ultrasonic pulse echo, on a polycrystal (Ganguly, thesis, 2006).", "The measured Debye temperature is 725 K, from ultrasonic speeds of sound, on a polycrystal (Ganguly, thesis, 2006).", "The measured resistivity is 26 μΩ cm, at room temperature (quoted on the web site research.coe.drexel.edu).", "Measured: Sommerfeld coefficient 1.07 mJ/(K²·mol of atoms) (MAX phase, low-temperature heat capacity).", "Measured: band gap 0 eV (MAX phase, a metal, no gap).", "Measured: density 5.55 g/cm³ (theoretical density from lattice parameters).", "Measured: density 5.55 g/cm³."], "structure": {"cell": {"a": 3.09, "c": 17.803}, "sites": [["Ti", "2a", 0, 0, 0], ["Ti", "4f", "1/3", "2/3", 0.1328], ["Ge", "2b", 0, 0, 0.25], ["C", "4f", "1/3", "2/3", 0.572]], "relaxed_in": "r²SCAN", "before_relaxation": {"source": "a calculated one from the Materials Project", "space_group": "P6_3/mmc", "cell": {"a": 3.092, "c": 17.814}, "sites": [["Ti", "2a", 0, 0, 0], ["Ti", "4f", "1/3", "2/3", 0.133], ["Ge", "2b", 0, 0, 0.25], ["C", "4f", "1/3", "2/3", 0.572]]}}, "notes_on_the_results": {"notes": ["Through its 6 C, Ti1 shares edges with 12 Ti, and corners with 6 Ti (Ti–C–Ti 176°). Through its 3 C, Ti2 shares edges with 3 Ti, and corners with 9 Ti (Ti–C–Ti 96 to 176°). That count leaves out Ge.", "The relaxed crystal is itself among the listed phases, one from the Materials Project, and the Materials Project or the COD lists a sample in its space group.", "No lower state came from starting with parallel spins."]}, "run_times": {"relaxation_and_ground_state": ["r²SCAN single point, 5 runs (12 atoms): from 7 s (288 k-points, light settings) to 12 s (288 k-points, spin-polarised, light settings) on 4 vCPUs (Intel Xeon), summing to 50 s.", "r²SCAN relaxation (12 atoms, 432 k-points, 6 steps): 8 s on 16 vCPUs (AMD EPYC).", "r²SCAN single point with band energies (12 atoms, 507 k-points, bands at 153 k-points): 14 s on 16 vCPUs (Intel Xeon).", "Together these used 9.2 vCPU-minutes."]}}